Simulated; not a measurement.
{"formula": "UBrCl4", "space_group": "P-1", "property": "effective masses", "method": {"name": "r²SCAN+rVV10 without spin–orbit coupling or phonons, as the bare bands' conductivity masses, averaged over each edge's carriers at 300 K", "program": "The DFT code and BoltzTraP2 26.3.1"}, "notes": ["A carrier's mass is the harmonic mean over directions.", "The distance to the next band is the least at one k-point, among the states within 0.1 eV of the edge.", "The moments are held in their order, which a real crystal may have lost at 300 K. Another order, even of nearly the same energy, can halve or double a heavy mass.", "Values are capped at 50 mₑ. A heavier mass is only rough, and the interpolation's noise can make it far too light.", "In reality an actinide's 5f bands are much changed by spin–orbit coupling and by correlation, which are left out, so the figures for any edge that is made of them are only a rough guide.", "Coordinates of k are in the reciprocal axes of the conventional cell.", "The remaining notes are on the crystal's structure and ground state.", "A partly filled 5f shell has several states in r²SCAN, and a calculation can end in one that is up to 0.1 eV per atom above the lowest, with another gap and another ranking of the magnetic orders. In our tests against measurement, r²SCAN bound uranium's fluorides and chlorides too strongly, by 0.06 to 0.24 eV per atom, and most at its highest valences.", "The ground state's moments on uranium are the spins alone, without the orbital moments that spin–orbit coupling brings. The real moments on uranium, and their order, may be quite different, or they may vanish.", "r²SCAN puts the filled 5f levels of uranium too high and the empty ones too low, so the real gap may be much wider than r²SCAN's, as it was by 1.5 to 2 eV in our tests of three dioxides.", "With spin–orbit coupling a gap in r²SCAN+rVV10 is usually too narrow, so it needn't be nearer the real one than the gap without.", "r²SCAN+rVV10 can choose the wrong magnetic order, or give one to a crystal that really has none."], "caution": "Some of these results are doubtful; see the notes after them.", "structure": {"cell": {"a": 6.287, "b": 7.045, "c": 9.849, "alpha": 107.64, "beta": 90.52, "gamma": 116.31}, "sites": [["U", "2i", 0.1101, 0.2178, 0.2134], ["Br", "2i", 0.0884, 0.8118, 0.5566], ["Cl", "2i", 0.1128, 0.5989, 0.8505], ["Cl", "2i", 0.2581, 0.1843, 0.9542], ["Cl", "2i", 0.315, 0.0046, 0.2505], ["Cl", "2i", 0.4684, 0.5838, 0.3339]], "relaxed_in": "r²SCAN+rVV10", "starting_structure": "a calculated one from the Open Quantum Materials Database"}, "values": {"electron_mass_mₑ": "over 50", "electron_masses_by_direction_mₑ": {"along [110]": "over 50", "at 16° from the normal to the ab plane": "over 50", "at 17° from [1−10]": "over 50"}, "electron_density_of_states_mass_mₑ": 23, "effective_density_of_conduction_states_at_300_K_per_cm3": 2.7e+21, "conduction_bottom_at": "zone-boundary point k = (0.5, 0, −0.5)", "distance_to_the_next_conduction_band_of_its_spin_eV": 0.15, "hole_mass_mₑ": "over 50", "hole_masses_by_direction_mₑ": {"at 11° from a": "over 50", "at 16° from [110]": "over 50", "normal to the ab plane": "over 50"}, "hole_density_of_states_mass_mₑ": 31, "effective_density_of_valence_states_at_300_K_per_cm3": 4.3e+21, "valence_top_at": "Γ", "distance_to_the_next_valence_band_of_its_spin_eV": 0.33}, "ground_state": {"method": "r²SCAN+rVV10", "program": "dft", "energy_above_hull_meV_per_atom": 3, "magnetic_order": "antiferromagnetic"}, "notes_on_the_results": {"notes": ["Electrons, whose edge lies at the zone-boundary point k = (0.5, 0, −0.5): 62 mₑ along [110], 290 at 16° from the normal to the ab plane and 560 at 17° from [1−10], with a harmonic mean of 140. Their density-of-states mass, with all bands and valleys, is 22.5 mₑ. At the edge's own wavevector, the next band of its spin lies 0.19 eV higher. Among the states within 0.1 eV of the edge, that vertical distance falls to about 0.15 eV.", "The valence band comes within 0.02 eV of its top at the zone-boundary point k = (0.5, 0, −0.5) too.", "Holes, whose edge lies at Γ: 750 mₑ at 11° from a, 3000 at 16° from [110] and 56000 normal to the ab plane, with a harmonic mean of 1800. Their band comes within 0.02 eV of that edge at the zone-boundary point k = (0.5, 0, −0.5), where the gap counts as direct. Their density-of-states mass, with all bands and valleys, is 31.1 mₑ. At the edge's own wavevector, the next band of its spin lies 0.41 eV lower. Among the states within 0.1 eV of the edge, that vertical distance falls to about 0.33 eV.", "HSE06 puts the conduction bottom at zone-boundary point k = (0.5, 0, 0), so the electrons' masses may differ from these.", "HSE06 puts the valence top at zone-boundary point k = (0.5, 0, 0), so the holes' masses may differ from these.", "The gap of these bands, 1.36 eV, is well under HSE06's, 2.66, so their edges may be other states than the real ones, or have other shapes."], "on_the_method": {"known_error": "We have no test on magnets or on crystals of molecules or on bands as narrow as its electrons' and holes', whose masses depend strongly on the functional, and whose real carriers often hop as small polarons."}}, "run_times": {"this_property": ["r²SCAN+rVV10 single point with band energies, 4 runs (12 atoms, 120 k-points, spin-polarised): from 40 s (bands at 86 k-points) to 2.6 min (bands at 320 k-points) on 16 vCPUs, summing to 6.8 min.", "BoltzTraP2, band interpolation and Boltzmann transport (12 atoms, 12 bands, 86 irreducible k-points): 5 s on 4 vCPUs (AMD EPYC).", "Together these used 1.8 vCPU-hours."]}}